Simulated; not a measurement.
{"formula": "VNi12Si3", "space_group": "P4/mmm", "property": "magnetic ground state among collinear orders", "method": {"name": "r²SCAN", "program": "dft", "known_error": "On metals of V to Ni other than oxides and halides in our tests, it told rightly whether a magnet has a net moment or is an antiferromagnet in 82 of 96, made strong magnets' net moments 14% too large on average, and gave moments to 13 of 22 that have no magnetic order. Its competing phases and elements may have used any of our builds. Put on one zero, their energies agreed within 0.13 meV per atom in nine of ten, but about one magnetic run in fifty ended in another state."}, "notes": ["The moments are spins alone, and a site's is that within a sphere whose radius is about 0.4 of its atom's shortest bond.", "The polarisation is averaged over about 0.1 eV.", "Moments that are too large can reverse the polarisation's sign, as they do in iron.", "In our tests r²SCAN made most magnetic metals' net moments too large, a few by over half. A weak moment can be several times too large, and even a large one may not be real."], "caution": "Some of these results are doubtful; see the notes after them.", "structure": {"cell": {"a": 3.48, "c": 13.891}, "sites": [["V", "1a", 0, 0, 0], ["Ni", "1c", 0.5, 0.5, 0], ["Ni", "1d", 0.5, 0.5, 0.5], ["Ni", "2h", 0.5, 0.5, 0.2509], ["Ni", "4i", 0, 0.5, 0.1261], ["Ni", "4i", 0, 0.5, 0.3755], ["Si", "1b", 0, 0, 0.5], ["Si", "2g", 0, 0, 0.2538]], "relaxed_in": "r²SCAN", "starting_structure": "a calculated one from the Alexandria database"}, "values": {"magnetic_order": "ferromagnetic", "kind_of_order_is_decided_in_this_method": false, "net_moment_μB_per_formula_unit": 0.09, "magnetisation_T": 0.006, "site_moments_μB": {"V": 0.13}, "spin_polarisation_at_fermi_level_percent": 20, "list_of_orders": [{"order": "parallel spins", "energy_meV_per_magnetic_atom": 0}, {"order": "no moments", "energy_meV_per_magnetic_atom": 0.4}]}, "ground_state": {"method": "r²SCAN", "program": "dft", "energy_above_hull_meV_per_atom": 5}, "notes_on_the_results": {"notes": ["By their coarse meshes of k-points, the list's energies can be several meV off.", "The magnetic order is undecided, since the lowest states are too close to rank with confidence. The values are for one of them. DFT often gives a metal weak moments that the real one lacks, so this one's may not be real.", "This is the lowest state found from six collinear starts. The list's distances and energies, per V, are from rougher runs with fewer k-points, on the structure relaxed from parallel spins. With the full k-points, and relaxed only where that promised a gain, the best other state lies 0.7 meV per V higher."]}}